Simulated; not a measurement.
{"formula": "SrRuO3", "space_group": "I4/mcm", "property": "dilute substitutional solute", "of": {"solute": "Rh"}, "method": {"name": "r²SCAN supercell, relaxed in a fixed cell and corrected for its strain", "program": "dft", "known_error": "In pure non-magnetic metals, plain r²SCAN missed 22 measured heats of solution by 0.13 eV on average and up to 0.5, 32 changes of volume by 0.6 Å³ and up to 3.8, with transition metals' the worst, and 18 bindings with a vacancy by 0.07 eV and up to 0.2, and all three heats at saturation were 0.3 to 0.7 eV too high; no compound was checked; no magnet was checked in this functional."}, "notes": ["Those differ slightly, which adds to the error of any difference between the runs, and can by itself fail a check.", "One atom of Rh took the place of one of Ru or Sr or O in a ferromagnetic supercell of 60 atoms that repeats every 9.6 Å, and the atoms were relaxed in the fixed cell. Each of four unlike sites was calculated.", "An element's sites are numbered in the order in which the structure lists them.", "The remaining notes are on the crystal's structure and ground state.", "A real form can lie above another if it is made at high pressure or temperature. DFT can also misrank two forms, as r²SCAN puts rutile above anatase, and hcp Co above bcc.", "Without a U, r²SCAN can turn an insulating oxide or halide with moments into a metal.", "r²SCAN can give a metal moments that are too large, or that the real one lacks, and can choose the wrong order."], "caution": "The crystal's structure or ground state is in some doubt; see the notes after the results.", "values": {"replaces": "Ru", "heat_of_solution_from_its_element_eV": -0.33, "chemical_potential_of_the_replaced_atom_for_that_heat_from_its_element_eV": -1.12, "heat_of_solution_at_saturation_eV": 0.08, "change_of_volume_Å3_per_solute_atom": 0.4, "solute_moment_μB": 0.2}, "structure": {"cell": {"a": 5.519, "c": 7.965}, "sites": [["Sr", "4b", 0, 0.5, 0.25], ["Ru", "4c", 0, 0, 0], ["O", "4a", 0, 0, 0.25], ["O", "8h", 0.2059, 0.7059, 0]], "relaxed_in": "r²SCAN", "starting_structure": "a calculated one from the Materials Project"}, "ground_state": {"method": "r²SCAN", "program": "dft", "energy_above_hull_meV_per_atom": 6, "magnetic_order": "ferromagnetic"}, "notes_on_the_results": {"notes": ["Its heat of solution on Ru is −0.33 eV, counted from fcc Rh (space group Fm-3m), so dissolving it gives off heat. That is for the growth of the host that favours the solute most, with a chemical potential, counted from the element at 0 K, of −1.12 eV for Ru, in equilibrium with solid Sr₅Ru₄O₁₅ (structure by analogy). The heat would be 2.59 eV on Sr, 4.99 eV on O1 and 5.15 eV on O2, in the growth that favours each. So those differences needn't be site preferences. The Rh prefers the site of Ru to that of Sr by 2.92 eV where the host is grown poorest in Ru or Sr, and the site of Ru to that of Sr by 2.77 eV where it is poorest in O. At saturation the heat on Ru is 0.08 eV, with chemical potentials, counted from the elements at 0 K, of −0.35 eV for Rh and −1.05 eV for Ru, in equilibrium with solid SrRh₂O₄ (structure by analogy), solid Sr₃Rh₁₆O₃₂ from the Materials Project and solid Sr₄Ru₂O₉ from the Materials Project. That heat depends on how stable solid SrRh₂O₄ really is, for which only a predicted structure was used. The higher the heat at saturation, the less dissolves.", "With the Rh on Ru, relaxing moves the nearest atoms: 6 O by 0.05 Å outwards. The Rh stays on the site, and as nearest neighbours has 6 O at 2.03 Å. By the cell's stress and the host's bulk modulus, each atom of Rh would swell the crystal by 0.4 Å³, or 3% of a mean atom's volume. The solute is set against the supercell relaxed without it, which lies 0.08 eV under the undistorted crystal. The Rh has a moment of 0.20 μB, along the host's. It changes the crystal's net moment by −1.09 μB.", "On Sr the Rh would change the volume by −4.7 Å³, has a moment of 1.95 μB along the host's, and has 12 O at 2.22 to 3.23 Å and 1 Ru at 3.18 Å. On O1 it would change the volume by +16.0 Å³, ends 0.80 Å off the site, has next to no moment, and has 2 O at 2.19 Å and 2 Ru at 2.22 to 2.27 Å.", "With the Rh on O2, a check fails. One Sr lies 6.2 Å away, about as far as the supercell reaches, yet its bond to one O, which is 4.6 Å from the defect, goes from 3.03 to 2.70 Å. So the distortion may be that of the defect and its copies together, and a lone one's may differ. That bears only on a much dearer site's figure.", "No site between the atoms was calculated. Each cell was relaxed again after the Rh had been pushed 0.3 Å off its place, so that no symmetry could hold it. That gained no more than 0.02 eV. A lower form may still have been missed. Zero-point motion and the entropy of vibrations are left out.", "The remaining notes are on the crystal's structure and ground state.", "The crystal lies 6 meV per atom above another structure of this formula, one from the Materials Project in space group Pnma.", "The Ru ions lie on a symmetry axis and, by a rough count from the net moment, may have their d level partly filled, and no run started from a Jahn–Teller distortion that alternates from ion to ion. So r²SCAN could have missed a gap that needs such a distortion, or an order of the orbitals or charges.", "The ground state leaves out spin–orbit coupling, which is strong on Ru, and can change or remove the moments, and with them the order and any gap."]}, "run_times": {"this_property": ["Choice of a supercell: 2 s on 16 vCPUs (AMD EPYC).", "r²SCAN single point, 16 runs (spin-polarised): from 26 s (10 atoms, 1,296 k-points) to 12 min (60 atoms, 216 k-points) on 16 vCPUs (AMD EPYC), summing to 61 min.", "r²SCAN single point, 3 runs (60 atoms, 216 k-points, spin-polarised): 6.8 to 7.4 min each on 32 vCPUs (AMD EPYC), summing to 22 min.", "r²SCAN relaxation in a fixed cell, 12 runs (60 atoms, 3×3×3 k-mesh, spin-polarised): from 74 s (5 steps) to 6.8 min (10 steps) on 16 vCPUs (AMD EPYC), summing to 39 min.", "r²SCAN relaxation in a fixed cell (60 atoms, 3×3×3 k-mesh, spin-polarised, 22 steps): 62 min on 16 vCPUs (AMD EPYC).", "Together these used 55 vCPU-hours.", "Its runs, timed or not, include those on the perfect crystal, but not any shared ones behind its elements' energies and its competing phases."]}}